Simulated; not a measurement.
{"formula": "Ba3Fe2IrO9", "space_group": "P6_3mc", "property": "magnetic ground state among collinear orders", "method": {"name": "r²SCAN+U (U = 2.5 eV on Fe)", "program": "dft", "known_error": "On oxides and halides with a U in our tests, it told rightly whether a magnet has a net moment or is an antiferromagnet in 158 of 184, missed measured ordered moments by 0.3 μB on average, and gave an order to 10 of 11 that really have none. Its competing phases and elements may have used any of our builds. Put on one zero, their energies agreed within 0.13 meV per atom in nine of ten, but about one magnetic run in fifty ended in another state."}, "notes": ["The moments are spins alone, and a site's is that within a sphere whose radius is about 0.4 of its atom's shortest bond. That holds only a third to three quarters of a 4d or 5d ion's spin.", "A label such as Fe1 counts that element's sites, in the structure's order.", "The values with spin–orbit coupling rest on a further run, with no atom moved and the spins started along c. All the others leave it out.", "The magnetic orders were compared without spin–orbit coupling, which is strong on Ir, and can change which is lowest."], "caution": "Some of these results are doubtful; see the notes after them.", "values": {"magnetic_order": "ferrimagnetic", "kind_of_order_is_decided_in_this_method": true, "net_moment_μB_per_formula_unit": 3.0, "magnetisation_T": 0.17, "site_moments_μB": {"Fe1": 3.85, "Fe2": -3.76, "Ir": 1.13, "O1": 0.27, "O3": 0.1}, "with_spin_orbit": {"sizes_of_spin_moments_μB": {"Fe": 3.8, "Ir": 1.06, "O": {"from": 0.02, "to": 0.26}}, "net_spin_moment_μB_per_formula_unit": 2.84}, "without_it_on_the_same_k_points": {"sizes_of_spin_moments_μB": {"Fe": 3.8, "Ir": 1.13, "O": {"from": 0.02, "to": 0.27}}, "net_spin_moment_μB_per_formula_unit": 3.0}, "list_of_orders": [{"order": "the ground state's order (spins opposed in all of the Fe2–Ir pairs at 2.77 Å, all of the Fe1–Fe2 pairs at 3.87 Å and none of the Fe1–Ir pairs at 4.09 Å)", "energy_meV_per_magnetic_atom": -188}, {"order": "spins opposed in all of the Fe2–Ir pairs at 2.77 Å, all of the Fe1–Fe2 pairs at 3.87 Å and all of the Fe1–Ir pairs at 4.09 Å", "energy_meV_per_magnetic_atom": -179}, {"order": "spins opposed in none of the Fe2–Ir pairs at 2.77 Å, all of the Fe1–Fe2 pairs at 3.87 Å and none of the Fe1–Ir pairs at 4.09 Å", "energy_meV_per_magnetic_atom": -167}, {"order": "Fe opposed to Ir (spins opposed in all of the Fe2–Ir pairs at 2.77 Å, none of the Fe1–Fe2 pairs at 3.87 Å and all of the Fe1–Ir pairs at 4.09 Å)", "energy_meV_per_magnetic_atom": -60}, {"order": "parallel spins", "energy_meV_per_magnetic_atom": 0}]}, "structure": {"cell": {"a": 5.755, "c": 14.17}, "sites": [["Ba", "2a", 0, 0, 0], ["Ba", "2b", "1/3", "2/3", 0.1571], ["Ba", "2b", "1/3", "2/3", 0.8401], ["Fe", "2a", 0, 0, 0.2402], ["Fe", "2b", "1/3", "2/3", 0.605], ["Ir", "2b", "1/3", "2/3", 0.4084], ["O", "6c", 0.1714, 0.8286, 0.333], ["O", "6c", 0.1654, 0.8346, 0.6691], ["O", "6c", 0.4845, 0.5155, 0.4947]], "relaxed_in": "r²SCAN+U (U = 2.5 eV on Fe)", "starting_structure": "a guess, made by putting other elements into another crystal's structure, and relaxing or resizing it with learned potentials"}, "ground_state": {"method": "r²SCAN+U", "program": "dft", "energy_above_hull_meV_per_atom": 0}, "notes_on_the_results": {"notes": ["By their coarse meshes of k-points, the list's energies can be several meV off.", "Spins are opposed in all of the Fe2–Ir pairs at 2.79 Å and in all of the Fe1–Fe2 pairs at 3.84 Å. The pairs that O bridges at over 140° are Fe–O–Fe at 3.84 Å (177°), all opposed; and Fe–O–Ir at 4.09 Å (176°), all parallel.", "This is the lowest state found from 21 collinear starts. The list's distances and energies, per Fe or Ir atom, are from rougher runs with fewer k-points, on the structure relaxed from parallel spins. With the two compared states relaxed and with the full k-points, this state lies 195 meV per Fe or Ir atom below parallel spins. The list leaves out further states, from −154 up.", "The crystal has moments on Ir, which has no U, and in our tests on such compounds the gap in r²SCAN+U was typically a third of HSE06's."]}}